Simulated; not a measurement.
{"formula": "CdBeTe2", "space_group": "Pmc2_1", "property": "piezoelectric response", "method": {"name": "r²SCAN+rVV10, from the Berry phases and stresses of strained cells, the Born charges and the vibrations at Γ, at 0 K, with the response to a field in r²SCAN", "program": "dft", "known_error": "In our tests of r²SCAN on three crystals like wurtzite, d₃₃ was 2 to 20% from the measured one, and a soft crystal's coefficients, or those whose electrons' and atoms' parts largely cancel, can be much further off."}, "notes": ["The coefficients are the independent ones of one domain, in Voigt's notation, with x along a and y in the plane of a and b. e is for a held strain, and d for a free crystal. Both change sign in the inverted crystal.", "The values leave out spin–orbit coupling.", "The remaining notes are on the crystal's structure and ground state.", "The gap in r²SCAN+rVV10 is typically 20 to 30% too narrow, by our tests.", "With spin–orbit coupling a gap in r²SCAN+rVV10 is usually too narrow, so it needn't be nearer the real one than the gap without."], "caution": "Some of these results are doubtful; see the notes after them.", "structure": {"cell": {"a": 4.213, "b": 7.512, "c": 7.067}, "sites": [["Cd", "2a", 0, 0.1721, 0], ["Be", "2b", 0.5, 0.343, 0.4931], ["Te", "2a", 0, 0.1895, 0.3964], ["Te", "2b", 0.5, 0.3661, 0.8405]], "relaxed_in": "r²SCAN+rVV10", "starting_structure": "a calculated one from the Alexandria database"}, "values": {"largest_longitudinal_e_C_per_m2": 0.06, "largest_longitudinal_d_pC_per_N": 1.2, "largest_shear_d_pC_per_N": 2.5, "size_of_hydrostatic_d_pC_per_N": 0.8, "largest_longitudinal_g_mV_m_per_N": 13.8, "largest_thickness_coupling_k2_percent": 0.1, "largest_shear_thickness_coupling_k2_percent": 0.2, "largest_clamped_film_e31f_C_per_m2": 0.06, "largest_harvesting_figure_GPa": 0.04, "e_C_per_m2": {"e15": -0.04, "e24": -0.05, "e31": -0.04, "e32": -0.06, "e33": -0.02}, "d_pC_per_N": {"d15": -2.2, "d24": -2.5, "d31": -0.3, "d32": -0.6, "d33": 0.1}, "elastic_constants_GPa": {"C11": 78.3, "C12": 35.1, "C13": 25.5, "C22": 87.7, "C23": 32.5, "C33": 102, "C44": 20.1, "C55": 18.6, "C66": 19.5}}, "ground_state": {"method": "r²SCAN+rVV10", "program": "dft", "energy_above_hull_meV_per_atom": 40, "magnetic_order": "none"}, "notes_on_the_results": {"notes": ["The longitudinal e is largest in size along (x, y, z) = (0.00, 0.79, 0.61), at −0.06 C/m². Of that, +0.23 comes from the electrons with the atoms held, and −0.29 from the atoms' shifts.", "A plate's most nearly longitudinal thickness vibration has a coupling k² of up to 0.1%, with the plate's normal along (x, y, z) = (0.00, 0.80, 0.60). Along it, the static permittivity with the cell held is 9.6, and the stiffness against stretching is 83 GPa. A shear thickness vibration's k² is up to 0.2%, with the normal along b. Its motion is along (x, y, z) = (0.00, 0.00, 1.00), with an e of 0.05 C/m² in size and a stiffness at zero field of 20.1 GPa. The static permittivity along that normal is 9.5.", "In a film that its substrate holds in the plane, the transverse coefficient e₃₁,f, which is the charge on its faces for a stretch in the plane, is up to 0.06 C/m² in size, with the film's normal along (x, y, z) = (0.00, 0.90, 0.44). With that normal, e₃₁,f is +0.06 C/m² for a stretch along (x, y, z) = (0.00, −0.44, 0.90), against 0.00 for one across that. Of the +0.06, −0.58 comes from the electrons with the atoms held, and +0.64 from the atoms' shifts. The harvesting figure e₃₁,f²/ε is under 0.1 GPa.", "In size, the largest longitudinal d is 1.2 pC/N, along (x, y, z) = (0.00, 0.82, 0.57). The largest voltage coefficient g of a plate with electrodes on its faces, which is d over the free crystal's permittivity, both along its normal, is 13.8 mV m/N, along (x, y, z) = (0.00, 0.83, 0.56). The largest shear coefficient of any cut is 2.5 pC/N in size, with the field along b, and the shear in a plane that contains the field. The hydrostatic coefficient, which is the polarisation that an equal pressure on all sides gives, is 0.8 pC/N in size. For a field along the polar axis, in whichever sense gives the larger result, the least of the three principal strain coefficients is −0.1 pC/N. That is no further from zero than its error of 0.8 pC/N, so its sign isn't settled.", "No total e here reaches 0.1 C/m², and two programs' values can differ by 0.02 C/m², so e and the figures that follow from it are rough.", "The remaining notes are on the crystal's structure and ground state.", "Another structure of this formula, one built by analogy in space group I-42d, lies 22 meV per atom below the crystal."]}, "run_times": {"this_property": ["r²SCAN+rVV10 finite-difference Γ-point phonons with their ground state (8 atoms, 72 k-points): 69 s on 16 vCPUs (Intel Xeon).", "r²SCAN DFPT permittivity and Born charges with their ground state (8 atoms, 72 k-points, further k-points of its own for the field's response): 33 s on 16 vCPUs (AMD EPYC).", "r²SCAN+rVV10 single point with Berry-phase polarisation, 7 runs (8 atoms, 96 k-points): 13 to 16 s each on 4 vCPUs (AMD EPYC), summing to 1.7 min.", "Together these used 34 vCPU-minutes."]}}